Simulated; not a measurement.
{"formula": "VIr", "space_group": "Cmcm", "property": "relaxed structure and formation energy", "method": {"name": "r²SCAN", "program": "dft", "known_error": "On alloys and other crystals with few anions or none in our tests, it missed measured formation enthalpies by 0.05 eV per atom and volumes by 1.5% on average. Its competing phases and elements may have used any of our builds. Put on one zero, their energies agreed within 0.13 meV per atom in nine of ten, but about one magnetic run in fifty ended in another state."}, "notes": ["A learned potential took the relaxation's first steps, and DFT finished it. No distortion of lower symmetry was looked for, except any that an order of spins or orbitals brings, so the crystal may be unstable against one.", "The values with spin–orbit coupling rest on a further run, with no atom moved. All the others leave it out.", "The hull is built from a list of measured and predicted phases of these elements, in the same method. Most of those were relaxed by a learned potential and then loosely by DFT, which in a few left the potential's cell as it was.", "In our tests the cohesive energies of 22 transition metals missed by 0.4 eV per atom on average, and a compound carries its elements' errors in proportion.", "The states at the Fermi level are averaged over about 0.1 eV.", "A label such as V1 counts that element's sites, in the structure's order.", "The formation energy is relative to bcc V and fcc Ir.", "The relaxed crystal is itself among the listed phases, one from the Materials Project."], "structure": {"cell": {"a": 6.969, "b": 7.753, "c": 4.048}, "sites": [["V", "4c", 0, 0.0918, 0.25], ["V", "4c", 0, 0.6678, 0.25], ["Ir", "8g", 0.2181, 0.3756, 0.25]], "relaxed_in": "r²SCAN", "before_relaxation": {"source": "a calculated one from the Materials Project", "space_group": "Cmcm", "cell": {"a": 7.004, "b": 7.76, "c": 4.041}, "sites": [["V", "4c", 0, 0.0928, 0.25], ["V", "4c", 0, 0.6653, 0.25], ["Ir", "8g", 0.22, 0.3755, 0.25]]}}, "values": {"formation_energy_eV_per_atom": -0.593, "energy_above_hull_meV_per_atom": 12, "cohesive_energy_eV_per_atom": 6.49, "band_gap_eV": 0.0, "states_at_fermi_level_per_eV_per_atom": 0.34, "unenhanced_sommerfeld_coefficient_mJ_per_K2_per_mol_of_atoms": 0.8, "density_g_per_cm3": 14.77, "volume_Å3_per_atom": 13.67, "magnetic_order": "none", "formation_energy_with_spin_orbit_eV_per_atom": -0.589, "band_gap_with_spin_orbit_eV": 0.0, "states_at_fermi_level_with_spin_orbit_per_eV_per_atom": 0.36, "dimensions_of_bonding": 3, "is_polar": false, "nearest_neighbours_Å": {"V–V": 2.47, "V–Ir": 2.54}, "neighbours": {"V1": "5 V (2 at 2.47, 2 at 2.75 and 1 at 3.29 Å) and 8 Ir (2 at 2.58, 2 at 2.67 and 4 at 2.83 Å)", "V2": "8 Ir (2 at 2.54, 4 at 2.55 and 2 at 2.73 Å) and 5 V (2 at 2.75, 1 at 3.29 and 2 at 3.30 Å)", "Ir": "8 V at 2.54 to 2.83 Å and 5 Ir (2 at 2.80, 2 at 2.84 and 1 at 3.04 Å)"}, "lowest_mixture_of_other_formulas": [{"formula": "V3Ir", "space_group": "Pm-3n", "share_of_atoms": 0.5, "formation_energy_eV_per_atom": -0.563, "structure_is_from": "the Materials Project"}, {"formula": "VIr3", "space_group": "P6_3/mmc", "share_of_atoms": 0.5, "formation_energy_eV_per_atom": -0.554, "structure_is_from": "the Materials Project"}], "energy_above_that_mixture_meV_per_atom": -35}, "measured": ["Measured on VIr (P4/mmm): volume 14.00 Å³/atom (diffraction).", "Measured on VIr (P4/mmm): volume 13.79 Å³/atom (diffraction)."], "notes_on_the_results": {"notes": ["The crystal lies 12 meV per atom above another structure of this formula, a measured one (COD 2310206) in space group Cmmm. That structure has a formation energy of −0.605 eV per atom and 13.6 Å³ per atom, and is listed with 4 atoms in its primitive cell. On its own mesh of k-points, that structure's gap is zero in r²SCAN.", "The VIr₃ in the mixture lies 19 meV per atom below a measured form, which is in space group Pm-3m (COD 1538096).", "No lower state came from starting with parallel or opposed spins. The first, coarse run had moments, which died in the relaxation."]}, "run_times": {"relaxation_and_ground_state": ["The learned potential PET-OMat, first guess at the structure, which DFT may not use (8 atoms): 10 s on 4 vCPUs (AMD EPYC).", "r²SCAN single point, 11 runs (8 atoms): from 8 s (432 k-points, light settings) to 2.0 min (448 k-points, spin-polarised, light settings) on 4 vCPUs, summing to 8.6 min.", "r²SCAN single point, 7 runs (spin-polarised): from 13 s (16 atoms, 6×6×6 k-mesh, light settings) to 48 s (8 atoms, 768 k-points) on 16 vCPUs, summing to 2.7 min.", "r²SCAN relaxation, 2 runs (8 atoms, 336 k-points, spin-polarised, 8 steps): 15 to 26 s each on 16 vCPUs.", "r²SCAN single point with band energies (8 atoms, 448 k-points, bands at 346 k-points): 6 s on 16 vCPUs (AMD EPYC).", "r²SCAN single point with density of states (8 atoms, 216 k-points, 1,728-point k-mesh for the density of states): 5 s on 16 vCPUs (AMD EPYC).", "r²SCAN+SOC single point with density of states (8 atoms, 216 k-points, 1,728-point k-mesh for the density of states): 15 s on 16 vCPUs (AMD EPYC).", "Together these used 96 vCPU-minutes."]}}